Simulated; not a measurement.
{"material": "amorphous Pr₀.₉Sc₀.₁O₁.₅ on monolayer MoS₂", "family": "amorphous insulators on monolayer channels", "design": {"channel": "MoS2", "host": "Pr", "guest": "Sc", "share": 0.1, "nitrogen": 0}, "what": "one cell of amorphous Pr₀.₉Sc₀.₁O₁.₅", "formula": "Pr34Sc4O57", "method": "Quenched from the melt with the learned potential PET-MAD, which also gave the vibrations, and relaxed with its cell in r²SCAN (our DFT code). The gap with vibrations is from one snapshot, so its difference from the gap at rest is noisy. A gap is at Γ. It passes over one filled level for every 20 anions, and up to as many empty ones that are spread over fewer than ten atoms. The optical permittivity is from r²SCAN in VASP.", "check_against_measurements": {"summary": "This method failed its check, against 20 barriers for holes by photoemission on MoS₂ and WS₂ of one or more layers. A change of insulator was 1.31 eV off (root mean square), where 0.5 was allowed and predicting no change gives 1.28. The values were 1.0 eV off, and the worst, one each of TiO₂ and ZnO, 2.5 eV. Three changes of channel on silica were 0.95 eV off, against 0.57. Six conduction edges by internal photoemission were from 0.4 eV too low to 1.4 eV too high. These figures are from before hydrogen was tethered to the anions in the melt. The channel's gap, which the barrier for electrons subtracts, is unchecked, as are the density, the permittivity and the bonds.", "properties": {}}, "known_limit": "Where our DFT code holds a lanthanide's 4f shell in the core, it uses pslibrary's PAW files with an added f projector. That projector was set by agreement with VASP, so a repeat in VASP isn't wholly independent.", "caveats": ["The learned potential treated Pr as La. DFT has Pr with its 4f shell in the core, so the edges leave out any 4f levels.", "By our own rule, a cell is partly crystallised if its cations' strongest Bragg peak is over half a perfect crystal's. Glassy ones have 0.15 to 0.4 of it, and some lie between.", "The hybrid's gaps of these glasses can miss those of real films by about 2 eV either way. Silica's is 9.9 eV against a measured 8.9 (Afanas'ev and Stesmans, 2000)."], "quench_ps": 13.8, "partly_crystallised": false, "density_g_cm3": 5.797, "optical_permittivity_zz": 3.984, "gap_ev": {"r2scan": 3.543, "hse06": 4.476, "dielectric_dependent_pbe0": 5.221, "dielectric_dependent_pbe0_with_vibrations": 4.99}, "cations": {"Pr": {"anions_around": 6.029, "median_bond_angstrom": 2.415}, "Sc": {"anions_around": 4.75, "median_bond_angstrom": 2.048}}, "largest_force_left_ev_angstrom": 0.037, "structure_from_learned_potential": {"lattice_angstrom": [[11.91, 0.0, 0.0], [0.0, 11.91, 0.0], [0.0, 0.0, 11.91]], "sites_fractional": [["O", 0.4306, 0.7537, 0.3176], ["Pr", 0.1841, 0.9304, 0.5348], ["Sc", 0.6234, 0.5873, 0.9319], ["O", 0.0312, 0.0496, 0.5231], ["Pr", 0.881, 0.9143, 0.5292], ["Pr", 0.7211, 0.6708, 0.6605], ["O", 0.5279, 0.2123, 0.1418], ["O", 0.1574, 0.4467, 0.0059], ["O", 0.8327, 0.9831, 0.0464], ["O", 0.0261, 0.5609, 0.3752], ["Pr", 0.9182, 0.8992, 0.8565], ["O", 0.7926, 0.4656, 0.4066], ["Pr", 0.6126, 0.401, 0.4416], ["O", 0.2199, 0.0553, 0.6802], ["Pr", 0.0376, 0.6896, 0.669], ["Pr", 0.9588, 0.4453, 0.9888], ["Pr", 0.6539, 0.8521, 0.0561], ["O", 0.8648, 0.0382, 0.3564], ["Pr", 0.6469, 0.3599, 0.094], ["O", 0.2525, 0.7507, 0.5719], ["Pr", 0.4501, 0.1079, 0.5182], ["Pr", 0.6787, 0.1145, 0.7686], ["O", 0.3172, 0.4909, 0.8015], ["O", 0.1973, 0.8607, 0.3296], ["O", 0.7146, 0.8878, 0.2434], ["O", 0.0887, 0.7884, 0.9515], ["O", 0.3371, 0.7497, 0.8187], ["O", 0.878, 0.5345, 0.6505], ["Sc", 0.3247, 0.1586, 0.7627], ["O", 0.3808, 0.0092, 0.8329], ["Pr", 0.7854, 0.393, 0.7777], ["O", 0.5222, 0.9676, 0.1412], ["O", 0.0738, 0.8739, 0.7178], ["O", 0.5345, 0.7438, 0.6089], ["O", 0.1634, 0.527, 0.5869], ["O", 0.2276, 0.6578, 0.1448], ["O", 0.6502, 0.7439, 0.8599], ["O", 0.4558, 0.2296, 0.8564], ["Pr", 0.6442, 0.0871, 0.2661], ["Pr", 0.0591, 0.1325, 0.352], ["Pr", 0.1284, 0.1372, 0.0368], ["Pr", 0.4489, 0.0804, 0.0036], ["O", 0.3652, 0.2569, 0.6289], ["O", 0.864, 0.7875, 0.7022], ["O", 0.5545, 0.4403, 0.264], ["Pr", 0.2151, 0.6313, 0.9407], ["O", 0.0394, 0.0287, 0.189], ["Pr", 0.3391, 0.362, 0.9724], ["Pr", 0.3813, 0.2719, 0.255], ["O", 0.6593, 0.293, 0.663], ["O", 0.1655, 0.3036, 0.3208], ["O", 0.3038, 0.2011, 0.0917], ["O", 0.5866, 0.6647, 0.0846], ["O", 0.0624, 0.5691, 0.8334], ["O", 0.0868, 0.2997, 0.5741], ["Pr", 0.2597, 0.3797, 0.4944], ["Pr", 0.8654, 0.6306, 0.293], ["O", 0.7613, 0.7495, 0.4736], ["O", 0.4559, 0.4685, 0.5542], ["O", 0.2884, 0.0849, 0.392], ["Pr", 0.1181, 0.8341, 0.142], ["O", 0.6305, 0.5255, 0.7627], ["O", 0.8559, 0.0371, 0.7201], ["O", 0.566, 0.0112, 0.6458], ["Sc", 0.8764, 0.9456, 0.217], ["Pr", 0.4937, 0.3842, 0.7352], ["Pr", 0.3597, 0.9371, 0.2618], ["O", 0.7605, 0.4895, 0.9611], ["Sc", 0.8391, 0.1595, 0.0336], ["O", 0.9451, 0.7934, 0.2239], ["O", 0.9626, 0.32, 0.79], ["O", 0.2865, 0.5183, 0.3585], ["Pr", 0.1471, 0.4717, 0.2112], ["O", 0.2586, 0.9614, 0.0601], ["Pr", 0.3706, 0.6312, 0.6536], ["O", 0.5183, 0.4536, 0.9684], ["Pr", 0.2128, 0.9127, 0.8486], ["O", 0.515, 0.9822, 0.3845], ["O", 0.3392, 0.4268, 0.1531], ["O", 0.6079, 0.986, 0.9043], ["O", 0.5409, 0.2241, 0.3928], ["Pr", 0.0336, 0.1403, 0.7073], ["Pr", 0.957, 0.4375, 0.5064], ["Pr", 0.5851, 0.8081, 0.4203], ["Pr", 0.1856, 0.6796, 0.4034], ["O", 0.9558, 0.5284, 0.1557], ["Pr", 0.4352, 0.5927, 0.203], ["O", 0.2067, 0.2372, 0.8498], ["O", 0.7599, 0.2104, 0.1662], ["O", 0.7421, 0.2387, 0.9212], ["O", 0.9745, 0.2566, 0.0512], ["Pr", 0.5112, 0.8672, 0.7738], ["O", 0.0271, 0.7948, 0.4987], ["Pr", 0.1357, 0.4068, 0.7542], ["O", 0.0474, 0.0414, 0.8874]]}, "structure_after_r2scan": {"lattice_angstrom": [[11.959, 0.033, 0.525], [0.033, 11.823, 0.381], [0.525, 0.381, 11.953]], "sites_fractional": [["O", 0.4528, 0.7281, 0.3177], ["Pr", 0.1826, 0.9327, 0.54], ["Sc", 0.6231, 0.5925, 0.9406], ["O", 0.0312, 0.0585, 0.5202], ["Pr", 0.8868, 0.9169, 0.5394], ["Pr", 0.7232, 0.6736, 0.6675], ["O", 0.5066, 0.2034, 0.134], ["O", 0.1544, 0.4454, 0.0224], ["O", 0.822, 0.9748, 0.03], ["O", 0.0358, 0.5492, 0.4036], ["Pr", 0.9222, 0.9033, 0.8579], ["O", 0.7913, 0.4561, 0.4325], ["Pr", 0.6118, 0.389, 0.4387], ["O", 0.2455, 0.0649, 0.6616], ["Pr", 0.0244, 0.6838, 0.6845], ["Pr", 0.9518, 0.4642, 0.0162], ["Pr", 0.6445, 0.8601, 0.0549], ["O", 0.8818, 0.0079, 0.3593], ["Pr", 0.6337, 0.3514, 0.0986], ["O", 0.3038, 0.7827, 0.5162], ["Pr", 0.4421, 0.0916, 0.5267], ["Pr", 0.683, 0.1175, 0.7626], ["O", 0.3195, 0.4918, 0.8042], ["O", 0.1746, 0.8787, 0.3157], ["O", 0.6994, 0.8955, 0.2421], ["O", 0.0886, 0.7867, 0.948], ["O", 0.3348, 0.7591, 0.8078], ["O", 0.8848, 0.5435, 0.6558], ["Sc", 0.3324, 0.1722, 0.7584], ["O", 0.3845, 0.0198, 0.8216], ["Pr", 0.7876, 0.3918, 0.7992], ["O", 0.4974, 0.9628, 0.1461], ["O", 0.0818, 0.8735, 0.7144], ["O", 0.5472, 0.7515, 0.6135], ["O", 0.1964, 0.5622, 0.6024], ["O", 0.2299, 0.6634, 0.137], ["O", 0.6473, 0.7474, 0.854], ["O", 0.4437, 0.2416, 0.8609], ["Pr", 0.6111, 0.0824, 0.2545], ["Pr", 0.0719, 0.0876, 0.3271], ["Pr", 0.1145, 0.1494, 0.0168], ["Pr", 0.4258, 0.0745, 0.0008], ["O", 0.4003, 0.2648, 0.6226], ["O", 0.8626, 0.7889, 0.7147], ["O", 0.5781, 0.4498, 0.2615], ["Pr", 0.2107, 0.6328, 0.9425], ["O", 0.0175, 0.0263, 0.1552], ["Pr", 0.3378, 0.3673, 0.9848], ["Pr", 0.3443, 0.2371, 0.2582], ["O", 0.6735, 0.3039, 0.6756], ["O", 0.1417, 0.2721, 0.2942], ["O", 0.2836, 0.1946, 0.0871], ["O", 0.5812, 0.6767, 0.0803], ["O", 0.0488, 0.5631, 0.8518], ["O", 0.1327, 0.3234, 0.5859], ["Pr", 0.2932, 0.4077, 0.5118], ["Pr", 0.8791, 0.6266, 0.332], ["O", 0.7763, 0.7488, 0.475], ["O", 0.4735, 0.4907, 0.556], ["O", 0.292, 0.0686, 0.3905], ["Pr", 0.1175, 0.8396, 0.1331], ["O", 0.6373, 0.5242, 0.7782], ["O", 0.861, 0.0403, 0.7197], ["O", 0.5795, 0.0198, 0.6433], ["Sc", 0.8659, 0.9384, 0.2138], ["Pr", 0.5042, 0.3946, 0.7343], ["Pr", 0.3685, 0.9012, 0.2926], ["O", 0.757, 0.4863, 0.9757], ["Sc", 0.83, 0.154, 0.0212], ["O", 0.9381, 0.7893, 0.2185], ["O", 0.9533, 0.318, 0.7256], ["O", 0.2832, 0.5208, 0.355], ["Pr", 0.1452, 0.4648, 0.2272], ["O", 0.2417, 0.9719, 0.0273], ["Pr", 0.3732, 0.6538, 0.6463], ["O", 0.507, 0.4702, 0.995], ["Pr", 0.2145, 0.9222, 0.8396], ["O", 0.5118, 0.9625, 0.3998], ["O", 0.3357, 0.412, 0.1698], ["O", 0.5957, 0.9863, 0.9055], ["O", 0.5223, 0.2173, 0.3873], ["Pr", 0.045, 0.1456, 0.6926], ["Pr", 0.9492, 0.4128, 0.5337], ["Pr", 0.5991, 0.7937, 0.4139], ["Pr", 0.1846, 0.6839, 0.4093], ["O", 0.9584, 0.5228, 0.1849], ["Pr", 0.4394, 0.5782, 0.1991], ["O", 0.2008, 0.2429, 0.8401], ["O", 0.7507, 0.1958, 0.1612], ["O", 0.728, 0.2309, 0.9194], ["O", 0.9545, 0.2685, 0.0043], ["Pr", 0.5159, 0.8722, 0.7739], ["O", 0.0387, 0.7889, 0.51], ["Pr", 0.1375, 0.4135, 0.7624], ["O", 0.0493, 0.0474, 0.8725]]}, "run_times": ["r²SCAN and HSE06 on the channel in our DFT code, 2 runs (3 to 12 atoms): 8 to 30 s each on 16 vCPUs (AMD EPYC, Intel Xeon).", "melt, quench and vibrations of the glass with PET-MAD, 6 runs (95 atoms): 1,530 to 3,794 s each on 4 vCPUs (AMD EPYC).", "r²SCAN relaxation of the glass in our DFT code, 6 runs (95 atoms): 206 to 412 s each on 16 vCPUs (AMD EPYC).", "levels of the glass in our DFT code, once with HSE06 and twice with dielectric-dependent PBE0, 6 runs (95 atoms): 290 to 715 s each on 16 vCPUs (AMD EPYC, Intel Xeon).", "melt and quench of the film with PET-MAD, 16 runs (112 atoms): 1,298 to 3,862 s each on 4 vCPUs (AMD EPYC, Intel Xeon).", "relaxation of the sheet on the film with PET-MAD and D3, 16 runs (148 atoms): 189 to 588 s each on 4 vCPUs (AMD EPYC, Intel Xeon).", "r²SCAN+rVV10 relaxation of the stack in our DFT code, 16 runs (148 atoms): 79 to 340 s each on 16 vCPUs (AMD EPYC, Intel Xeon)."]}